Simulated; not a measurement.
{"formula": "Bi2(SO4)(TeO3)2", "space_group": "C2/c", "property": "large polarons", "method": {"name": "r²SCAN, by Fröhlich's model and Feynman's solution of it, from the band masses, the Born charges and the vibrations at Γ", "program": "dft", "known_error": "In our tests on six simple semiconductors and halides, the electrons' coupling lay within 20% of the value that follows from measurements in five (listed by Devreese, arXiv:cond-mat/0004497) and was half of it in CuCl (whose measured phonon we took from memory), and holes, edges of d or f bands and compounds of Pb, Bi or Po weren't tested."}, "notes": ["Spin–orbit coupling is left out. Where an edge is made of the levels of Bi or Te, other than s levels, it can change that carrier's mass severalfold, and the other values change with the mass.", "Masses are in electron masses, at the polar phonons' energy from each band edge, and α is the Fröhlich coupling. The model leaves out short-range forces, which can trap a carrier whatever its α.", "Here k is in the reciprocal vectors of the cell that is given.", "The remaining notes are on the crystal's structure and ground state.", "With spin–orbit coupling a gap in r²SCAN is usually too narrow, so it needn't be nearer the real one than the gap without."], "caution": "Some of these results are doubtful; see the notes after them.", "values": {"electron_frohlich_coupling": 4.87, "electron_polaron_binding_meV": 223, "electron_polaron_mass_m_e": null, "hole_frohlich_coupling": 5.53, "hole_polaron_binding_meV": null, "hole_polaron_mass_m_e": null, "mean_longitudinal_polar_phonon_meV": 43}, "structure": {"cell": {"a": 15.829, "b": 7.563, "c": 8.117, "beta": 112.79}, "sites": [["Bi", "8f", 0.1814, 0.1479, 0.1436], ["Te", "8f", 0.1139, 0.4263, 0.4647], ["S", "4e", 0, 0.8979, 0.25], ["O", "8f", 0.0128, 0.214, 0.9083], ["O", "8f", 0.0833, 0.0093, 0.2988], ["O", "8f", 0.1244, 0.3703, 0.2461], ["O", "8f", 0.1957, 0.2665, 0.6218], ["O", "8f", 0.2013, 0.3879, 0.0056]], "relaxed_in": "r²SCAN", "starting_structure": "a calculated one from the Materials Cloud three-dimensional crystals database, as copied in the data set Massive Atomic Diversity"}, "ground_state": {"method": "r²SCAN", "program": "dft", "energy_above_hull_meV_per_atom": 0, "magnetic_order": "none"}, "notes_on_the_results": {"notes": ["ε∞ is 4.20 and ε₀ is 17.4, and 1/ε∞ − 1/ε₀, as a mean over directions, is 0.181. The longitudinal polar modes that screen most lie between 18 and 133 meV. One mean stands for them only roughly.", "Electrons, at a point near k = (1, 0.33, 0): the conductivity mass is 1.7, and α uses ⟨√m⟩² = 1.9. Summed over the polar modes, α is 4.87, and with a mean phonon of 43 meV the length √(ħ/2mω) is 6.8 Å. The polaron is bound by 223 meV, and its mass is 9.3. With the band's anisotropy, the coupling is taken to add to the polaron's mass as α = 5.62 would in a round band. By direction and band, the masses run from about 0.91 to 4.4 or more, so one mass stands for them only roughly. The polaron's mass counts as no value, since at so strong a coupling it rises steeply with any error in α, and the carrier may trap itself.", "Holes, at Γ: the conductivity mass is 2.3, and α uses ⟨√m⟩² = 2.5. Summed over the polar modes, α is 5.53, and with a mean phonon of 43 meV the length √(ħ/2mω) is 5.9 Å. The polaron is bound by 261 meV, and its mass is 22. With the band's anisotropy, the coupling is taken to add to the polaron's mass as α = 6.47 would in a round band. By direction and band, the masses run from about 1.2 to 4.8 or more, so one mass stands for them only roughly. The polaron's binding and mass count as no value, since so strongly coupled a carrier may well trap itself and hop, which a large polaron's model doesn't describe.", "The remaining notes are on the crystal's structure and ground state.", "Without spin–orbit coupling, a wide gap in r²SCAN of an oxide of Bi is typically within about 10% of the measured edge of absorption."]}, "run_times": {"this_property": ["r²SCAN DFPT Γ-point phonons, permittivity and Born charges with their ground state (30 atoms, 3×3×3 k-mesh, further k-points of its own for the field's response): 1.8 min on 16 vCPUs (AMD EPYC).", "r²SCAN DFPT Γ-point phonons with their ground state (30 atoms, 100 k-points): 4.0 min on 16 vCPUs (AMD EPYC).", "r²SCAN single point with band energies, 4 runs (30 atoms, 3×3×3 k-mesh): from 8 s (bands at 15 k-points) to 32 s (bands at 197 k-points) on 16 vCPUs (AMD EPYC), summing to 75 s.", "r²SCAN single point with band energies, 2 runs (30 atoms, 3×3×3 k-mesh, bands at 1 k-point): 14 to 17 s each on 4 vCPUs (AMD EPYC).", "Together these used 1.9 vCPU-hours."]}}